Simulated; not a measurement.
{"material": "amorphous SiO₂/largely crystalline HfO₂ with an oxide layer of 50% Al and 50% Tc", "family": "dipole layers between amorphous silica and largely crystalline hafnia", "design": {"dopant": "Tc", "codopant": "Al", "share": 50}, "added_cations_1e14_per_cm2": {"Al": 3.63, "Tc": 3.63}, "method": "Learned potentials made this structure. NEP89 quenched the two films, and PET-MAD relaxed them, and then, with every mass set to 25 u, melted the middle of the stack at 5000 K, held it at 3200 K for 4.5 ps, cooled it to 1400 K in 9 ps and then to 100 K, and relaxed it. r²SCAN at 500 eV (PAW, Γ point, dipole correction) then relaxed it for up to 12 steps, towards 0.12 eV/Å. Atoms tagged 0 stayed where the potentials put them, and those tagged 2 moved as one body. The undoped stacks' and crystalline oxides' values were calculated beforehand in the DFT code, with the same PAW files. A threshold shift is the vacuum step of a blank, which is the same stack with a layer of HfO₂, less this stack's. In trials with Tc alone, no chain of bonds joined the silica to the hafnia in 8 of 11 cells. The shift of such a cell is that of two separate faces with the oxide between them, and not of a bonded gate stack.", "check_against_measurements": "This method missed its check: for six elements, differences between mean shifts were 0.32 V off, where 0.25 was allowed and predicting no change gives 0.44. That supports a large change's direction, and not its size. The other quantities are unchecked. Measured with Al alone, in other stacks: +40 mV for each 10¹⁴/cm² (Suarez-Segovia et al., IEEE Electron Device Letters), and +0.12 V for 0.56 nm of its oxide (Zheng et al., IEEE Transactions on Electron Devices, 2022). No measured shift was compared for Tc.", "limits": "There is no silicon channel, gate metal or fixed charge, and the layer was put at the interface by hand. The potentials have no explicit long-range electrostatics. PET-MAD's energies favour large dipoles more than r²SCAN's do, so it probably exaggerates differences between layers. The slab's free faces can set its gap. The melt's height is fixed by an assumed volume for each oxide, which the added thickness mostly repeats.", "note": "This is one small glass. Its step scatters from glass to glass by 0.6 to 1.2 V, depending on the layer, so only the mean of many is a prediction. A state's shares are as the DFT code divides it among the atoms, and another division would give other shares.", "zero_of_the_shifts": "The blank only adds HfO₂ to HfO₂, which should shift nothing, yet its vacuum step lies 0.26 ± 0.05 V from that of the stack with no layer, for an unknown cause. So the zero of these shifts is unsure by about that much, and those from the blank were mostly more negative than the measured ones.", "r2SCAN": {"vacuum_step_hafnia_less_silica_eV": -1.753, "slab_gap_eV": 1.311, "highest_filled_state_shares": {"O": 0.96, "Si": 0.0, "Hf": 0.04, "Tc": 0.0, "Al": 0.0}, "lowest_empty_state_shares": {"O": 0.49, "Si": 0.01, "Hf": 0.01, "Tc": 0.48, "Al": 0.0}, "threshold_shift_V": 0.778, "largest_force_left_eV_per_angstrom": 0.112, "dopants": {"Al": {"effective_coordination_number": 3.89, "oxygen_bond_angstrom": 1.766, "share_of_its_oxygens_on_Si": 0.33, "share_of_its_oxygens_on_Hf": 0.17}, "Tc": {"effective_coordination_number": 3.88, "oxygen_bond_angstrom": 1.712, "share_of_its_oxygens_on_Si": 0.06, "share_of_its_oxygens_on_Hf": 0.19}}, "Si_O_Si_bridges": 44, "oxygens_on_one_Si": 8, "O_O_bonds": 0}, "structure_from_the_learned_potentials": {"cell_angstrom": [10.5, 10.5, 31.0], "elements": "O O O O O O Si O Si Si Si O O O O O Si Si Si O O O O O O Si Si Si O O O Si O O O O Si O O O O Si O O O O Si Si O O Si Si O O Si O O O O O Si Si Si Si O O O Si O O O Si O O Hf O O Hf O Hf O O O Hf O Hf O O O O Hf O Hf Hf Hf Hf O O O O O O Hf O O O Hf O Hf O O O O Hf O O Hf Hf O O O Hf O O Hf O Hf O O O Hf Hf O O O Hf Hf O O O O Hf O O O Tc O O O Tc O O Al O Al O O O O O Tc O Tc O O O Al O Al O O O", "tags": "1011100110110100010100100110001000010111100100001000111100111110010101012111221222212211122121112112112221111211222212122112211221112212211122211111111111111111111111111111", "positions_angstrom": [[8.148, 2.79, 9.955], [5.072, 6.774, 6.744], [7.502, 5.548, 10.015], [6.572, 2.078, 11.944], [10.005, 7.503, 14.721], [7.881, 7.636, 6.407], [1.552, 8.604, 6.749], [7.002, 8.037, 11.118], [4.198, 5.291, 10.08], [4.148, 9.952, 6.582], [6.786, 0.481, 11.715], [5.14, 6.566, 10.269], [2.979, 3.093, 6.651], [2.565, 0.108, 12.56], [3.766, 5.393, 8.474], [9.77, 1.144, 8.838], [4.413, 2.364, 6.883], [7.837, 8.462, 12.414], [8.202, 1.289, 9.242], [4.085, 2.248, 12.575], [1.189, 4.68, 8.233], [5.832, 3.13, 6.575], [0.616, 9.161, 12.932], [2.469, 7.542, 7.614], [9.342, 5.638, 5.686], [1.933, 6.757, 11.314], [1.616, 9.566, 11.727], [9.357, 4.074, 6.132], [6.7, 7.83, 8.598], [0.802, 9.751, 7.613], [2.543, 8.268, 11.361], [0.252, 5.694, 9.094], [4.373, 0.968, 6.034], [9.897, 6.681, 8.094], [2.63, 5.498, 6.151], [9.925, 4.73, 10.068], [3.447, 0.871, 9.036], [5.368, 10.383, 12.312], [0.826, 10.054, 10.366], [0.232, 2.203, 17.928], [6.689, 1.321, 21.378], [7.42, 2.819, 6.854], [1.883, 1.278, 8.852], [4.925, 3.937, 10.672], [0.444, 3.66, 6.044], [4.423, 2.023, 8.471], [1.805, 4.212, 6.776], [0.62, 0.262, 8.852], [7.921, 10.104, 12.479], [3.784, 10.035, 8.174], [9.432, 7.019, 6.553], [6.34, 7.835, 7.021], [5.833, 4.17, 13.244], [1.009, 6.77, 10.001], [6.671, 6.95, 9.98], [2.96, 5.536, 11.104], [8.34, 2.939, 5.446], [7.462, 1.465, 7.788], [7.251, 7.995, 13.84], [3.875, 0.619, 10.507], [10.348, 9.596, 18.624], [8.451, 4.286, 10.56], [5.334, 3.184, 12.084], [3.541, 6.37, 7.199], [8.438, 3.956, 7.53], [7.305, 0.307, 10.151], [2.795, 9.296, 5.876], [3.972, 0.707, 12.091], [5.598, 9.187, 6.456], [9.224, 7.646, 12.214], [0.24, 7.899, 6.01], [0.012, 7.681, 13.21], [7.764, 3.025, 23.535], [7.764, 2.985, 15.165], [5.555, 6.49, 21.395], [6.608, 8.21, 21.637], [7.763, 10.026, 23.536], [3.925, 1.271, 24.033], [10.249, 4.741, 22.06], [1.26, 6.52, 25.128], [7.807, 1.273, 25.493], [10.292, 6.522, 23.734], [10.291, 3.022, 23.736], [5.698, 3.093, 21.407], [2.554, 4.771, 25.504], [1.26, 3.02, 25.128], [1.475, 1.064, 21.428], [9.491, 1.198, 21.964], [4.156, 8.191, 21.941], [7.807, 4.772, 25.491], [6.514, 3.02, 25.122], [6.812, 6.541, 19.638], [9.177, 4.771, 24.02], [0.21, 6.629, 21.543], [3.12, 4.797, 19.905], [0.204, 10.042, 21.5], [0.114, 1.271, 25.548], [2.376, 2.841, 16.416], [1.157, 9.276, 19.571], [5.368, 1.27, 25.554], [2.958, 10.305, 15.69], [4.276, 1.342, 21.94], [1.26, 10.02, 25.128], [0.113, 4.772, 25.55], [2.514, 6.524, 23.547], [6.783, 3.139, 19.63], [8.02, 4.772, 19.629], [9.27, 3.096, 20.101], [3.088, 1.437, 20.327], [10.29, 10.02, 23.737], [6.624, 0.183, 15.367], [4.151, 4.801, 21.775], [5.038, 10.02, 23.741], [6.514, 6.519, 25.122], [2.555, 1.274, 25.505], [5.367, 8.269, 25.553], [8.019, 8.059, 20.077], [9.177, 1.271, 24.021], [1.759, 6.295, 20.345], [2.512, 3.025, 23.545], [7.765, 6.524, 23.535], [2.875, 8.172, 20.389], [1.401, 8.369, 21.827], [2.555, 8.273, 25.502], [3.927, 8.27, 24.031], [4.182, 6.643, 19.889], [5.668, 10.027, 21.421], [5.367, 4.77, 25.553], [7.806, 8.272, 25.49], [5.99, 5.296, 16.352], [0.17, 2.865, 21.485], [7.933, 1.405, 19.644], [0.113, 8.269, 25.55], [5.038, 3.02, 23.741], [2.798, 0.878, 18.246], [6.514, 10.019, 25.123], [9.178, 8.27, 24.02], [5.603, 9.434, 17.549], [1.818, 3.286, 20.385], [4.278, 2.995, 19.932], [5.039, 6.52, 23.739], [3.925, 4.77, 24.032], [2.512, 10.027, 23.546], [6.75, 4.826, 21.523], [10.35, 4.013, 15.816], [0.954, 3.465, 17.086], [7.663, 1.41, 17.697], [9.306, 6.328, 20.181], [9.757, 0.246, 19.626], [6.202, 9.072, 16.03], [0.534, 9.978, 17.154], [1.079, 6.562, 12.69], [7.522, 4.156, 13.647], [8.402, 4.233, 12.171], [6.923, 1.776, 16.179], [7.105, 9.929, 19.882], [3.998, 10.012, 20.172], [9.362, 8.378, 21.726], [3.686, 4.728, 15.151], [3.915, 4.672, 17.949], [4.667, 4.272, 16.42], [8.152, 5.419, 14.79], [2.373, 10.035, 17.222], [9.238, 8.49, 18.487], [5.305, 2.601, 16.329], [1.375, 4.728, 18.169], [8.319, 7.152, 14.923], [8.39, 4.68, 17.723], [8.594, 4.292, 16.078], [7.524, 7.928, 16.36], [3.013, 8.583, 17.857], [4.922, 8.359, 15.234]]}, "structure_after_r2SCAN": {"cell_angstrom": [10.5, 10.5, 31.0], "elements": "O O O O O O Si O Si Si Si O O O O O Si Si Si O O O O O O Si Si Si O O O Si O O O O Si O O O O Si O O O O Si Si O O Si Si O O Si O O O O O Si Si Si Si O O O Si O O O Si O O Hf O O Hf O Hf O O O Hf O Hf O O O O Hf O Hf Hf Hf Hf O O O O O O Hf O O O Hf O Hf O O O O Hf O O Hf Hf O O O Hf O O Hf O Hf O O O Hf Hf O O O Hf Hf O O O O Hf O O O Tc O O O Tc O O Al O Al O O O O O Tc O Tc O O O Al O Al O O O", "tags": "1011100110110100010100100110001000010111100100001000111100111110010101012111221222212211122121112112112221111211222212122112211221112212211122211111111111111111111111111111", "positions_angstrom": [[8.131, 2.785, 9.942], [5.072, 6.774, 6.744], [7.486, 5.539, 9.959], [6.554, 2.071, 11.951], [9.936, 7.452, 14.698], [7.881, 7.636, 6.407], [1.552, 8.604, 6.749], [6.994, 8.022, 11.095], [4.186, 5.281, 10.075], [4.148, 9.952, 6.582], [6.769, 0.471, 11.704], [5.136, 6.547, 10.278], [2.979, 3.093, 6.651], [2.546, 0.093, 12.548], [3.766, 5.393, 8.474], [9.77, 1.144, 8.838], [4.413, 2.364, 6.883], [7.841, 8.455, 12.368], [8.202, 1.289, 9.242], [4.064, 2.223, 12.576], [1.189, 4.68, 8.233], [5.832, 3.13, 6.575], [0.598, 9.137, 12.936], [2.469, 7.542, 7.614], [9.342, 5.638, 5.686], [1.927, 6.746, 11.325], [1.595, 9.55, 11.725], [9.357, 4.074, 6.132], [6.7, 7.83, 8.598], [0.802, 9.751, 7.613], [2.531, 8.256, 11.375], [0.252, 5.694, 9.094], [4.373, 0.968, 6.034], [9.897, 6.681, 8.094], [2.63, 5.498, 6.151], [9.92, 4.718, 10.049], [3.447, 0.871, 9.036], [5.356, 10.369, 12.302], [0.814, 10.045, 10.365], [0.132, 1.778, 17.563], [6.501, 0.787, 21.119], [7.42, 2.819, 6.854], [1.883, 1.278, 8.852], [4.899, 3.914, 10.658], [0.444, 3.66, 6.044], [4.423, 2.023, 8.471], [1.805, 4.212, 6.776], [0.62, 0.262, 8.852], [7.914, 10.092, 12.455], [3.784, 10.035, 8.174], [9.432, 7.019, 6.553], [6.34, 7.835, 7.021], [5.788, 4.156, 13.23], [0.997, 6.759, 10.019], [6.656, 6.937, 9.959], [2.961, 5.533, 11.112], [8.34, 2.939, 5.446], [7.462, 1.465, 7.788], [7.247, 7.962, 13.786], [3.88, 0.616, 10.503], [10.171, 9.066, 18.382], [8.438, 4.289, 10.504], [5.296, 3.164, 12.066], [3.541, 6.37, 7.199], [8.438, 3.956, 7.53], [7.296, 0.311, 10.146], [2.795, 9.296, 5.876], [3.953, 0.686, 12.084], [5.598, 9.187, 6.456], [9.224, 7.638, 12.179], [0.24, 7.899, 6.01], [-0.011, 7.657, 13.203], [7.559, 2.493, 23.274], [7.784, 2.829, 14.946], [5.372, 5.969, 21.156], [6.432, 7.699, 21.378], [7.558, 9.494, 23.275], [3.72, 0.739, 23.772], [10.032, 4.208, 21.786], [1.055, 5.988, 24.867], [7.603, 0.741, 25.232], [10.087, 5.99, 23.473], [10.086, 2.49, 23.475], [5.504, 2.562, 21.164], [2.35, 4.239, 25.243], [1.055, 2.488, 24.867], [1.283, 0.532, 21.156], [9.307, 0.666, 21.704], [3.976, 7.671, 21.685], [7.602, 4.241, 25.23], [6.31, 2.488, 24.861], [6.622, 6.009, 19.419], [8.972, 4.239, 23.759], [0.026, 6.098, 21.294], [2.962, 4.269, 19.64], [0.01, 9.521, 21.259], [-0.091, 0.739, 25.287], [2.224, 2.259, 15.915], [1.016, 8.782, 19.276], [5.163, 0.738, 25.292], [2.678, 9.802, 15.426], [4.082, 0.808, 21.676], [1.056, 9.488, 24.867], [-0.092, 4.24, 25.289], [2.309, 5.992, 23.285], [6.595, 2.624, 19.404], [7.842, 4.246, 19.449], [9.094, 2.544, 19.839], [2.898, 0.912, 20.076], [10.085, 9.488, 23.476], [6.596, 0.032, 15.025], [3.972, 4.27, 21.524], [4.833, 9.489, 23.48], [6.309, 5.988, 24.86], [2.35, 0.742, 25.244], [5.162, 7.738, 25.292], [7.824, 7.539, 19.818], [8.973, 0.739, 23.76], [1.577, 5.751, 20.102], [2.308, 2.493, 23.284], [7.56, 5.992, 23.274], [2.687, 7.637, 20.149], [1.213, 7.846, 21.558], [2.35, 7.741, 25.241], [3.722, 7.738, 23.77], [3.996, 6.127, 19.648], [5.48, 9.503, 21.144], [5.162, 4.238, 25.292], [7.602, 7.74, 25.229], [5.848, 5.24, 16.029], [-0.012, 2.335, 21.232], [7.743, 0.897, 19.363], [-0.092, 7.737, 25.289], [4.834, 2.488, 23.48], [2.631, 0.376, 17.964], [6.31, 9.487, 24.862], [8.973, 7.738, 23.759], [5.248, 9.438, 17.082], [1.644, 2.764, 20.15], [4.09, 2.458, 19.667], [4.834, 5.988, 23.478], [3.72, 4.238, 23.771], [2.308, 9.495, 23.285], [6.567, 4.295, 21.31], [10.338, 3.8, 15.616], [0.945, 2.987, 16.73], [7.564, 1.038, 17.413], [9.115, 5.818, 19.95], [9.567, -0.277, 19.353], [6.031, 8.965, 15.676], [0.35, 9.493, 16.906], [1.068, 6.546, 12.698], [7.492, 4.083, 13.555], [8.375, 4.242, 12.11], [6.92, 1.581, 15.903], [6.893, 9.406, 19.576], [3.804, 9.481, 19.906], [9.175, 7.865, 21.463], [3.429, 4.478, 15.075], [4.043, 4.215, 17.768], [4.648, 4.081, 16.149], [8.135, 5.318, 14.736], [2.174, 9.526, 16.976], [9.106, 7.922, 18.243], [5.318, 2.431, 15.972], [1.539, 4.142, 17.866], [8.252, 7.061, 14.893], [8.235, 4.256, 17.553], [8.596, 4.096, 15.917], [7.283, 7.816, 16.245], [2.826, 8.058, 17.527], [4.827, 8.276, 14.754]]}, "run_times": ["melt and quench of 2 cells with the learned potential PET-MAD, 64 runs (172 atoms): 3,551 to 6,414 s each on 4 vCPUs (AMD EPYC, Intel Xeon).", "r²SCAN relaxation, 128 runs (172 atoms): 168 to 1,793 s each on 16 vCPUs (AMD EPYC, Intel Xeon).", "HSE06 single point, 2 runs (172 atoms): 1,101 to 1,253 s each on 16 vCPUs (AMD EPYC, Intel Xeon)."]}